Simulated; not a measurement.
{"formula": "C15H16N5O3", "space_group": "P-1", "property": "relaxed structure and formation energy", "method": {"name": "r²SCAN+rVV10", "program": "dft", "known_error": "On molecular and organic crystals with hydrogen in our tests, none with a Hubbard U, it put 14 formation energies 0.1 eV per atom below their measured enthalpies, and made volumes 5% too small, on average. Its competing phases and elements may have used any of our builds. Put on one zero, their energies agreed within 0.13 meV per atom in nine of ten, but about one magnetic run in fifty ended in another state."}, "notes": ["The hull is built from a list of measured and predicted phases of these elements, in the same method. Most of those were relaxed by a learned potential and then loosely by DFT, which in a few left the potential's cell as it was.", "The formation energy leaves out zero-point energy, which matters with so much hydrogen.", "The cohesive energy is relative to free atoms, and not to free molecules.", "An organic compound can lie far above the hull and still keep, since its bonds change only over high barriers.", "The groups are judged by their atoms' distances, and leave out bonds to metals.", "A label such as C1 counts that element's sites, in the structure's order.", "The formation energy is relative to graphite, H₂ molecules, O₂ molecules and N₂ molecules.", "Our list of phases has no other structure of this formula, so none was compared.", "r²SCAN+rVV10 can choose the wrong magnetic order, or give one to a crystal that really has none."], "caution": "Some of these results are doubtful; see the notes after them.", "values": {"formation_energy_eV_per_atom": -0.134, "energy_above_hull_meV_per_atom": 259, "cohesive_energy_eV_per_atom": 4.89, "band_gap_eV": 1.23, "gap_is_direct": false, "least_direct_gap_eV": 1.28, "density_g_per_cm3": 1.5, "volume_Å3_per_atom": 8.9, "magnetic_order": "antiferromagnetic", "kind_of_order_is_decided_in_this_method": true, "net_moment_μB_per_formula_unit": 0.0, "covalent_groups_of_non_metals_per_formula_unit": {"C6H6O2": 1, "C9H10N5O": 1}, "dimensions_of_bonding": 0, "is_polar": false, "nearest_neighbours_Å": {"H–O": 0.98, "C–H": 1.08, "C–O": 1.22, "C–N": 1.33, "N–N": 1.35}, "neighbours": {"C1, C2, C5, C6, C7, C9 and C10": "1 H at 1.08 to 1.09 Å and 2 C at 1.39 to 1.40 Å (C–C–C 118 to 121°)", "C3 and C4": "1 O at 1.36 to 1.37 Å and 2 C at 1.39 to 1.40 Å", "C8": "1 H at 1.09 Å, 1 N at 1.34 Å and 1 C at 1.39 Å (N–C–C 123°)", "C11": "1 N at 1.34 Å and 2 C at 1.39 and 1.48 Å", "C12": "2 N at 1.33 Å (127° apart) and 1 C at 1.48 Å", "C13 and C15": "3 H at 1.08 to 1.09 Å and 1 N at 1.45 Å", "C14": "1 O at 1.22 Å and 2 N at 1.38 Å", "H1, H2, H3, H4, H5, H6, H7, H8, H10, H11, H12, H14, H15 and H16": "1 C at 1.08 to 1.09 Å", "H9": "1 O at 1.01 Å, facing 1 N at 1.70 Å (O–H···N 167°)", "H13": "1 O at 0.98 Å, facing 1 O at 1.72 Å (O–H···O 177°)", "O1 and O3": "1 H at 0.98 to 1.01 Å and 1 C at 1.36 to 1.37 Å", "O2": "1 C at 1.22 Å", "N1": "2 C at 1.34 Å (118° apart)", "N2 and N3": "1 C at 1.33 Å and 1 N at 1.35 Å (C–N–N 115°)", "N4 and N5": "1 N at 1.35 Å and 2 C at 1.38 to 1.45 Å"}, "lowest_mixture_of_other_formulas": [{"formula": "NH4CH2O2N", "space_group": "Ibam", "share_of_atoms": 0.353, "formation_energy_eV_per_atom": -0.731, "structure_is_from": "the Materials Project"}, {"formula": "C", "share_of_atoms": 0.353}, {"formula": "NH3", "space_group": "P2_13", "share_of_atoms": 0.205, "formation_energy_eV_per_atom": -0.365, "structure_is_from": "the Materials Project"}, {"formula": "NH3·H2O", "space_group": "Pbca", "share_of_atoms": 0.09, "formation_energy_eV_per_atom": -0.675}], "energy_above_that_mixture_meV_per_atom": 259}, "structure": {"cell": {"a": 6.508, "b": 10.251, "c": 10.575, "alpha": 85.89, "beta": 81.06, "gamma": 86.27}, "sites": [["C", "2i", 0.0076, 0.0691, 0.1071], ["C", "2i", 0.0506, 0.1234, 0.4459], ["C", "2i", 0.1462, 0.921, 0.5578], ["C", "2i", 0.1791, 0.9833, 0.9086], ["C", "2i", 0.1851, 0.0524, 0.0167], ["C", "2i", 0.1963, 0.0449, 0.5038], ["C", "2i", 0.1863, 0.443, 0.8623], ["C", "2i", 0.1892, 0.5687, 0.8042], ["C", "2i", 0.2092, 0.3379, 0.7845], ["C", "2i", 0.2333, 0.3625, 0.6525], ["C", "2i", 0.2326, 0.492, 0.6022], ["C", "2i", 0.2575, 0.5217, 0.4619], ["C", "2i", 0.2543, 0.8065, 0.2461], ["C", "2i", 0.2995, 0.573, 0.2056], ["C", "2i", 0.3472, 0.3365, 0.1822], ["H", "2i", 0.0156, 0.1197, 0.1927], ["H", "2i", 0.0889, 0.2206, 0.4058], ["H", "2i", 0.1187, 0.8544, 0.3015], ["H", "2i", 0.1697, 0.4298, 0.9656], ["H", "2i", 0.1759, 0.6532, 0.862], ["H", "2i", 0.2085, 0.238, 0.8259], ["H", "2i", 0.199, 0.306, 0.1609], ["H", "2i", 0.2526, 0.2839, 0.5882], ["H", "2i", 0.2561, 0.7521, 0.6264], ["H", "2i", 0.2386, 0.811, 0.1452], ["H", "2i", 0.3312, 0.0905, 0.0308], ["H", "2i", 0.3505, 0.0789, 0.5048], ["H", "2i", 0.3304, 0.9231, 0.7492], ["H", "2i", 0.3937, 0.8551, 0.2584], ["H", "2i", 0.4201, 0.2566, 0.2357], ["H", "2i", 0.4469, 0.3637, 0.093], ["O", "2i", 0.2922, 0.8469, 0.6154], ["O", "2i", 0.3143, 0.595, 0.0897], ["O", "2i", 0.3564, 0.9709, 0.8221], ["N", "2i", 0.2109, 0.5936, 0.6773], ["N", "2i", 0.2499, 0.647, 0.4207], ["N", "2i", 0.2865, 0.4186, 0.3903], ["N", "2i", 0.2692, 0.6698, 0.2921], ["N", "2i", 0.3122, 0.4476, 0.2624]], "relaxed_in": "r²SCAN+rVV10", "before_relaxation": {"source": "a measured one from the Crystallography Open Database", "space_group": "P-1", "cell": {"a": 6.82, "b": 10.45, "c": 10.738, "alpha": 85.93, "beta": 80.16, "gamma": 87.03}, "sites": [["C", "2i", 0.0083, 0.0635, 0.1061], ["C", "2i", 0.0426, 0.1233, 0.4512], ["C", "2i", 0.1427, 0.9257, 0.5529], ["C", "2i", 0.1709, 0.9804, 0.911], ["C", "2i", 0.1793, 0.0452, 0.0177], ["C", "2i", 0.1839, 0.0486, 0.5039], ["C", "2i", 0.1836, 0.4491, 0.8535], ["C", "2i", 0.1933, 0.5696, 0.7957], ["C", "2i", 0.2008, 0.347, 0.778], ["C", "2i", 0.224, 0.3686, 0.649], ["C", "2i", 0.2313, 0.494, 0.5982], ["C", "2i", 0.2601, 0.5228, 0.4586], ["C", "2i", 0.2831, 0.8011, 0.2425], ["C", "2i", 0.3056, 0.5717, 0.2059], ["C", "2i", 0.3385, 0.3401, 0.1835], ["H", "2i", 0.0115, 0.1125, 0.1876], ["H", "2i", 0.0689, 0.2187, 0.4098], ["H", "2i", 0.1569, 0.8375, 0.2924], ["H", "2i", 0.1699, 0.4323, 0.9527], ["H", "2i", 0.1765, 0.6508, 0.8546], ["H", "2i", 0.1838, 0.2585, 0.8188], ["H", "2i", 0.208, 0.316, 0.1625], ["H", "2i", 0.2363, 0.2905, 0.5875], ["H", "2i", 0.25, 0.7565, 0.6157], ["H", "2i", 0.3017, 0.7973, 0.148], ["H", "2i", 0.32, 0.0765, 0.0375], ["H", "2i", 0.3296, 0.0875, 0.4962], ["H", "2i", 0.3327, 0.9125, 0.7445], ["H", "2i", 0.3761, 0.8415, 0.287], ["H", "2i", 0.3904, 0.2677, 0.2305], ["H", "2i", 0.4451, 0.3634, 0.1057], ["O", "2i", 0.2862, 0.8546, 0.6073], ["O", "2i", 0.3214, 0.594, 0.0919], ["O", "2i", 0.3448, 0.964, 0.827], ["N", "2i", 0.216, 0.5948, 0.6704], ["N", "2i", 0.2613, 0.6451, 0.4181], ["N", "2i", 0.2822, 0.4217, 0.3893], ["N", "2i", 0.2837, 0.6669, 0.2903], ["N", "2i", 0.3097, 0.45, 0.2615]]}}, "measured": ["Measured at 293 K: a = 6.820 Å, b = 10.450 Å, c = 10.738 Å, α = 85.93°, β = 80.16° and γ = 87.03° (Journal of the American Chemical Society, 2001; COD 4115622). The relaxed volume is 7.6% smaller. In the measured cell, the relaxed fractional coordinates put every atom but H within 0.20 Å of its measured place, and every H within 0.46 Å. A measured place of H is often rough, above all where it was found with X-rays, which hardly see H and put it too near the atom that it is bonded to."], "notes_on_the_results": {"notes": ["DFT reaches this structure both by itself and after a learned potential has taken the relaxation's first steps. No distortion of lower symmetry was looked for, except any that an order of spins or orbitals brings, so the crystal may be unstable against one.", "Its volume ends 8% smaller than in the measured structure from which it began. The calculation leaves out thermal and zero-point expansion.", "The strongest bonds, judged by their lengths, form separate C₉H₁₀ON₅ and C₆H₆O₂ groups, and the shortest contact between those is H–N at 1.70 Å. Between atoms other than H it is O–N at 2.70 Å.", "The band gap is indirect, from the zone-boundary point k = (0.5, 0, 0) to the zone-boundary point k = (0, 0.5, 0). The least direct gap lies at the zone-boundary point k = (0, 0.5, 0). Here k is in the reciprocal axes of the conventional cell.", "Where a spin is spread over several atoms, as here, the gap in r²SCAN+rVV10 was typically about half of HSE06's in our tests."]}, "run_times": {"relaxation_and_ground_state": ["The learned potential PET-MAD, first guess at the structure, which DFT may not use (78 atoms): 35 s on 4 vCPUs (Intel Xeon).", "r²SCAN+rVV10 single point, 40 runs: from 8 s (78 atoms, 24 k-points, light settings) to 44 s (78 atoms, 24 k-points, spin-polarised, light settings) on 16 vCPUs, summing to 15 min.", "r²SCAN+rVV10 relaxation, 5 runs (78 atoms, spin-polarised): from 30 s (32 k-points, 2 steps) to 5.5 min (60 k-points, 8 steps) on 16 vCPUs, summing to 9.0 min.", "r²SCAN+rVV10 single point with band energies, 2 runs (78 atoms, 60 k-points, spin-polarised): 2.1 min (bands at 52 k-points) and 4.5 min (bands at 61 k-points) on 16 vCPUs.", "Together these used 8.3 vCPU-hours."]}}